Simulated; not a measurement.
{"formula": "Fr2YInI6", "space_group": "Fm-3m", "property": "refractive index and optical absorption", "method": {"name": "r²SCAN+rVV10 by independent particles, moved to HSE06's gap, without excitons, local fields, phonons or spin–orbit coupling", "program": "dft", "known_error": "In our tests on 54 crystals with direct gaps over 1.2 eV, it missed the refractive index measured below the gap by 3% on average, while Abbe numbers were about a quarter too high, and absorption near the edge was often only half the measured."}, "notes": ["If p, d or f levels of I form a band edge, spin–orbit coupling mixes them, which can brighten a weak or forbidden transition, though not one that parity forbids.", "The onsets share the error of HSE06's gap. In our tests on 31 oxides and halides of Zn, Cd, Ga, In, Ge, Sn or Sb, HSE06's gap was nearly always narrower than the measured one, by 0.55 eV on average.", "The remaining notes are on the crystal's structure and ground state.", "Nearly all the compounds of Fr from which the hull is built are copies of like elements' compounds, so a missing competing phase is likelier than usual.", "The gap of a halide in r²SCAN+rVV10 is typically 25 to 35% too narrow, by our tests."], "caution": "Some of these results are doubtful; see the notes after them.", "values": {"refractive_index_at_long_wavelengths": 2.04, "electronic_permittivity": 4.14, "refractive_index_at_589_nm": 2.15, "abbe_number": 11, "onset_of_direct_absorption_at_1_per_μm_eV": 3.14, "onset_above_band_gap_eV": 0.19, "onset_of_direct_absorption_at_10_per_μm_eV": 3.79, "direct_absorption_at_589_nm_per_μm": 0, "efficiency_of_an_ideal_solar_cell_0.5_μm_thick_by_direct_absorption_percent": 3.6}, "structure": {"cell": {"a": 12.507}, "sites": [["Fr", "8c", 0.25, 0.25, 0.25], ["Y", "4a", 0, 0, 0], ["In", "4b", 0.5, 0.5, 0.5], ["I", "24e", 0.2399, 0, 0]], "relaxed_in": "r²SCAN+rVV10", "starting_structure": "a guess, made by putting other elements into another crystal's structure, with its cell estimated from like compounds, by learned potentials and a fit to DFT's volumes"}, "ground_state": {"method": "r²SCAN+rVV10", "program": "dft", "energy_above_hull_meV_per_atom": 45, "magnetic_order": "none"}, "notes_on_the_results": {"notes": ["Every transition is moved up by 0.45 eV, which makes the least direct gap 2.96 eV, as in HSE06. That is also its band gap.", "The transition across r²SCAN+rVV10's least direct gap, at L, is weak: its Kane energy 2|p|²/m is 0.30 eV, as a mean over polarisations. The first transition at that point whose mean Kane energy is 1 eV or more lies 0.81 eV higher.", "Up to 10 eV, the mean ε₂, smoothed by 0.1 eV, has 5 peaks, of which the lowest in energy and the most prominent are 0.60 at 3.4 eV, 5.5 at 4.0 eV, 6.0 at 4.7 eV and 5.6 at 7.2 eV.", "Sunlight (AM1.5G) offers 2.1 mA/cm² above the band gap of 2.96 eV, of which a film 500 nm thick on a mirror, with no reflection at its front, absorbs 1.5. With only the radiative loss of a perfect absorber with that gap, a film's efficiency would be 3.6%.", "Spin–orbit coupling, which is left out, narrows the least direct gap by 0.08 eV, and may move the onsets by as much."]}, "run_times": {"this_property": ["HSE06 single point with band energies (10 atoms, 3×3×3 k-mesh, bands at 3 k-points): 27 s on 32 vCPUs (Intel Xeon).", "r²SCAN+rVV10 single point with independent-particle optics, 2 runs (10 atoms, 4×4×4 k-mesh): 60 s (1 k-point for the optics, 35 empty bands) and 6.0 min (85 empty bands, k·p interpolation between the k-points) on 4 vCPUs (Intel Xeon).", "Together these used 42 vCPU-minutes."]}}